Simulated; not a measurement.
{"formula": "Sc2Cu3Au", "space_group": "P4mm", "property": "Mössbauer parameters", "of": {"nucleus": "197Au"}, "method": {"name": "r²SCAN", "program": "dft", "known_error": "Those of linear gold(I) were 11 to 38% too small, and those of square-planar gold(III) up to 1.9 mm/s off, most of all where the measured one is near zero."}, "notes": ["Spin–orbit coupling is left out, which can move the gradients at and beside Au. In our tests it moved some heavy elements' by next to nothing, and Bi's in Bi₂Se₃ by over half.", "The line was fitted to shifts from −1.47 to +2.45 mm/s, so one outside that range may be further off."], "values": {"sites": {"Au": {"isomer_shift_mm_per_s": null, "quadrupole_splitting_mm_per_s": -1.84, "Vzz_1e21_V_per_m2": -17.4, "asymmetry": 0, "Vzz_axis": "along c (along its bonds to Cu and Sc)"}}}, "structure": {"cell": {"a": 3.356, "c": 8.397}, "sites": [["Sc", "1a", 0, 0, 0], ["Sc", "1b", 0.5, 0.5, 0.4864], ["Cu", "1a", 0, 0, 0.3206], ["Cu", "1a", 0, 0, 0.6504], ["Cu", "1b", 0.5, 0.5, 0.1709], ["Au", "1b", 0.5, 0.5, 0.8236]], "relaxed_in": "r²SCAN", "starting_structure": "a calculated one from the Open Quantum Materials Database"}, "ground_state": {"method": "r²SCAN", "program": "dft", "energy_above_hull_meV_per_atom": 30, "magnetic_order": "none"}, "notes_on_the_results": {"notes": ["The parameters are for atoms at rest. Velocities are for the γ ray of 77.3 keV. The splitting has the sign of eQVzz, for the ground level's tabulated quadrupole moment Q of +547 mb (Stone, IAEA, INDC(NDS)-0833, 2021).", "At Au the isomer shift comes out as +5.19 mm/s.", "By Löwdin's projections in the DFT code, Au's d orbitals hold 9.61 electrons, and dxy + dx²−y² − (dxz + dyz)/2 − dz² is +0.03, with z along the axis of Vzz. These counts move charge from anions to cations, so they compare only between sites with like neighbours, and to about 0.03 electron. A positive imbalance makes Vzz more positive, but uneven p orbitals, which aren't counted, often outweigh it.", "The isomer shift is against a source in Pt, from the density at the nucleus by a straight line that is fitted to the measured shifts of 12 sites. It misses those by nearly a fifth of their range, so the shift isn't given as a value."]}, "run_times": {"this_property": ["r²SCAN single point with electric field gradients (6 atoms, 4,046 k-points): 2.1 min on 4 vCPUs (Intel Xeon).", "r²SCAN single point with electric field gradients on a coarser k-mesh as a check (6 atoms, 1,960 k-points): 35 s on 4 vCPUs (Intel Xeon).", "r²SCAN single point (6 atoms, 968 k-points): 30 s on 4 vCPUs (AMD EPYC).", "Together these used 13 vCPU-minutes."]}}